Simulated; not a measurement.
{"material": "amorphous SiO₂/largely crystalline HfO₂ with an oxide layer of 75% Ce and 25% Al", "family": "dipole layers between amorphous silica and largely crystalline hafnia", "design": {"dopant": "Al", "codopant": "Ce", "share": 75}, "added_cations_1e14_per_cm2": {"Al": 1.81, "Ce": 5.44}, "method": "Learned potentials made this structure. NEP89 quenched the two films, and PET-MAD relaxed them, and then, with every mass set to 25 u, melted the middle of the stack at 5000 K, held it at 3200 K for 4.5 ps, cooled it to 1400 K in 9 ps and then to 100 K, and relaxed it. r²SCAN at 500 eV (PAW, Γ point, dipole correction) then relaxed it for up to 12 steps, towards 0.12 eV/Å. Atoms tagged 0 stayed where the potentials put them, and those tagged 2 moved as one body. The undoped stacks' and crystalline oxides' values were calculated beforehand in the DFT code, with the same PAW files. A threshold shift is the vacuum step of a blank, which is the same stack with a layer of HfO₂, less this stack's.", "check_against_measurements": "This method missed its check: for six elements, differences between mean shifts were 0.32 V off, where 0.25 was allowed and predicting no change gives 0.44. That supports a large change's direction, and not its size. The other quantities are unchecked. Measured with Al alone, in other stacks: +40 mV for each 10¹⁴/cm² (Suarez-Segovia et al., IEEE Electron Device Letters), and +0.12 V for 0.56 nm of its oxide (Zheng et al., IEEE Transactions on Electron Devices, 2022). No measured shift was compared for Ce.", "limits": "There is no silicon channel, gate metal or fixed charge, and the layer was put at the interface by hand. The potentials have no explicit long-range electrostatics. PET-MAD's energies favour large dipoles more than r²SCAN's do, so it probably exaggerates differences between layers. The slab's free faces can set its gap. The melt's height is fixed by an assumed volume for each oxide, which the added thickness mostly repeats.", "note": "This is one small glass. Its step scatters from glass to glass by 0.6 to 1.2 V, depending on the layer, so only the mean of many is a prediction. A state's shares are as the DFT code divides it among the atoms, and another division would give other shares.", "zero_of_the_shifts": "The blank only adds HfO₂ to HfO₂, which should shift nothing, yet its vacuum step lies 0.26 ± 0.05 V from that of the stack with no layer, for an unknown cause. So the zero of these shifts is unsure by about that much, and those from the blank were mostly more negative than the measured ones.", "threshold_shift_of_all_cells_V": {"mean": -0.369, "standard_error": 0.062, "cells": 121, "mean_from_the_stack_with_no_layer": -0.102}, "r2SCAN": {"vacuum_step_hafnia_less_silica_eV": -0.025, "slab_gap_eV": 0.669, "highest_filled_state_shares": {"O": 0.95, "Si": 0.0, "Hf": 0.05, "Ce": 0.0, "Al": 0.0}, "lowest_empty_state_shares": {"O": 0.05, "Si": 0.0, "Hf": 0.0, "Ce": 0.95, "Al": 0.0}, "threshold_shift_V": -0.749, "largest_force_left_eV_per_angstrom": 0.076, "dopants": {"Al": {"effective_coordination_number": 4.35, "oxygen_bond_angstrom": 1.784, "share_of_its_oxygens_on_Si": 0.14, "share_of_its_oxygens_on_Hf": 0.86}, "Ce": {"effective_coordination_number": 4.97, "oxygen_bond_angstrom": 2.221, "share_of_its_oxygens_on_Si": 0.18, "share_of_its_oxygens_on_Hf": 0.73}}, "Si_O_Si_bridges": 45, "oxygens_on_one_Si": 6, "O_O_bonds": 0}, "structure_from_the_learned_potentials": {"cell_angstrom": [10.5, 10.5, 29.0], "elements": "O O O O O O Si O O O O Si O Si O O O O O O Si Si O O O Si O O Si Si O O Si O O O Si Si O O O Si O Si O Si O O O O O Si Si Si O O Si Si O Si O Si O Si O O O Si O O O Si O O O Hf O O O Hf Hf Hf O O O Hf Hf O O O O O O O O O O O Hf O O Hf O Hf O Hf O O Hf Hf O O Hf O O Hf Hf Hf O O O O O Hf Hf Hf O O O O O O Hf O O O Hf Hf O O Hf Hf O O O O O Ce O O Al Ce O O O Ce O Al O Ce Ce O O O O Ce O", "tags": "10001101011011010100010001101011110100110100101110011000110110110010001012112222121121221212222111111221211221212112211222212111121221121112221211111111111111111111111", "positions_angstrom": [[0.691, 5.78, 13.036], [0.661, 9.747, 8.007], [6.392, 0.08, 5.742], [7.056, 6.276, 7.632], [3.962, 4.937, 13.517], [6.491, 4.54, 9.472], [3.548, 4.322, 8.254], [2.195, 3.994, 11.849], [1.014, 5.761, 5.384], [1.247, 9.96, 10.469], [8.025, 7.302, 13.167], [2.032, 4.522, 5.683], [2.617, 6.618, 11.465], [7.354, 9.909, 9.561], [0.21, 8.219, 5.889], [8.868, 2.312, 9.376], [8.786, 9.761, 6.732], [3.449, 5.463, 9.334], [6.623, 9.384, 8.157], [3.448, 2.837, 8.901], [7.683, 5.137, 8.563], [5.308, 8.523, 11.228], [4.848, 4.446, 7.285], [6.923, 8.059, 5.807], [3.56, 4.6, 5.031], [10.215, 6.357, 9.369], [1.693, 3.748, 14.895], [0.083, 6.417, 7.796], [2.777, 9.631, 9.969], [8.781, 2.547, 7.757], [8.995, 9.911, 9.564], [5.477, 8.004, 12.753], [3.714, 3.72, 12.483], [2.747, 8.127, 9.316], [0.452, 0.403, 5.629], [7.979, 8.155, 15.877], [10.4, 6.648, 6.186], [6.131, 1.59, 6.31], [0.628, 5.386, 10.292], [4.942, 7.253, 10.309], [1.228, 3.154, 5.234], [1.473, 5.476, 11.67], [7.602, 1.926, 6.869], [0.953, 1.858, 6.195], [10.41, 7.85, 9.918], [5.069, 4.354, 5.678], [8.706, 5.854, 9.592], [6.756, 8.979, 10.728], [4.796, 3.771, 11.305], [2.431, 1.623, 6.805], [10.278, 2.245, 7.249], [4.681, 5.347, 14.942], [6.292, 4.324, 11.066], [3.51, 1.493, 7.997], [5.62, 2.829, 5.358], [5.017, 1.381, 7.463], [6.534, 6.76, 13.124], [8.074, 1.903, 10.76], [8.871, 6.285, 5.699], [3.41, 6.856, 10.073], [3.532, 2.259, 13.134], [7.275, 6.494, 6.04], [7.339, 3.176, 11.45], [0.04, 9.397, 9.501], [2.263, 4.556, 7.295], [8.531, 4.134, 7.625], [6.959, 0.896, 10.073], [10.399, 9.663, 6.562], [6.222, 5.468, 5.286], [3.064, 0.186, 8.806], [6.498, 5.624, 11.975], [7.186, 9.444, 6.621], [4.94, 4.045, 15.808], [4.031, 10.276, 23.956], [9.355, 9.837, 14.048], [9.234, 2.397, 19.646], [9.268, 2.629, 21.955], [7.528, 7.836, 23.911], [7.534, 10.278, 23.959], [5.779, 3.877, 23.539], [0.52, 5.54, 18.599], [7.53, 1.218, 22.434], [4.14, 1.369, 20.381], [7.51, 1.388, 20.286], [4.029, 2.583, 23.906], [3.523, 8.145, 16.79], [4.034, 6.463, 22.433], [9.281, 0.099, 22.145], [0.324, 1.282, 20.222], [4.028, 5.026, 23.964], [10.236, 1.803, 17.787], [2.274, 2.623, 21.954], [0.534, 5.023, 23.969], [9.276, 7.877, 21.953], [5.783, 0.1, 22.142], [0.51, 9.13, 19.707], [5.916, 0.421, 17.962], [3.964, 6.545, 20.279], [8.938, 8.202, 19.794], [10.05, 1.783, 14.774], [7.563, 6.708, 20.243], [5.783, 9.128, 23.531], [5.776, 2.626, 21.951], [0.841, 9.855, 14.964], [7.529, 5.028, 23.968], [0.998, 0.248, 18.484], [7.058, 9.164, 20.108], [0.524, 2.581, 23.909], [9.278, 3.878, 23.543], [5.675, 7.585, 19.839], [5.782, 5.347, 22.149], [9.685, 7.08, 18.168], [7.531, 6.466, 22.439], [4.959, 9.207, 15.655], [6.23, 0.602, 13.354], [2.284, 9.125, 23.532], [0.534, 6.46, 22.436], [6.664, 9.362, 16.86], [0.148, 9.728, 16.862], [2.29, 7.872, 21.947], [7.523, 2.585, 23.912], [4.038, 7.834, 23.904], [9.282, 5.351, 22.156], [2.325, 8.05, 19.76], [4.03, 1.214, 22.431], [9.514, 3.051, 16.381], [8.406, 9.22, 18.096], [9.934, 4.203, 19.522], [4.371, 9.145, 20.047], [0.539, 7.831, 23.903], [7.856, 2.879, 15.138], [2.282, 5.345, 22.146], [9.282, 9.13, 23.536], [4.683, 3.11, 18.25], [10.396, 4.872, 16.569], [0.532, 10.272, 23.962], [8.14, 1.059, 14.015], [5.764, 0.223, 19.895], [2.34, 8.577, 15.174], [2.279, 0.097, 22.143], [0.53, 1.213, 22.436], [2.28, 3.877, 23.539], [1.99, 1.001, 15.514], [5.783, 7.876, 21.947], [2.14, 4.254, 18.35], [2.643, 9.424, 18.123], [1.589, 0.17, 13.189], [2.924, 2.704, 16.568], [2.149, 6.964, 17.975], [10.332, 7.714, 15.231], [9.476, 8.33, 16.929], [1.294, 5.991, 15.094], [3.576, 6.292, 15.688], [0.789, 6.599, 20.303], [2.458, 1.64, 18.313], [3.329, 3.28, 19.795], [4.008, 9.577, 11.112], [8.828, 8.194, 14.358], [8.072, 3.034, 17.835], [4.365, 0.154, 14.08], [1.206, 2.137, 13.412], [6.019, 6.168, 14.54], [4.604, 1.461, 15.71], [5.406, 7.865, 17.814], [8.914, 1.358, 12.027], [6.305, 2.397, 16.758], [7.371, 0.425, 15.799]]}, "structure_after_r2SCAN": {"cell_angstrom": [10.5, 10.5, 29.0], "elements": "O O O O O O Si O O O O Si O Si O O O O O O Si Si O O O Si O O Si Si O O Si O O O Si Si O O O Si O Si O Si O O O O O Si Si Si O O Si Si O Si O Si O Si O O O Si O O O Si O O O Hf O O O Hf Hf Hf O O O Hf Hf O O O O O O O O O O O Hf O O Hf O Hf O Hf O O Hf Hf O O Hf O O Hf Hf Hf O O O O O Hf Hf Hf O O O O O O Hf O O O Hf Hf O O Hf Hf O O O O O Ce O O Al Ce O O O Ce O Al O Ce Ce O O O O Ce O", "tags": "10001101011011010100010001101011110100110100101110011000110110110010001012112222121121221212222111111221211221212112211222212111121221121112221211111111111111111111111", "positions_angstrom": [[0.67, 5.614, 12.958], [0.661, 9.747, 8.007], [6.392, 0.08, 5.742], [7.056, 6.276, 7.632], [3.895, 4.627, 13.449], [6.496, 4.468, 9.435], [3.548, 4.322, 8.254], [2.175, 3.859, 11.698], [1.014, 5.761, 5.384], [1.239, 9.977, 10.446], [7.925, 7.049, 13.065], [2.032, 4.522, 5.683], [2.636, 6.526, 11.472], [7.358, 9.901, 9.562], [0.21, 8.219, 5.889], [8.891, 2.29, 9.37], [8.786, 9.761, 6.732], [3.481, 5.455, 9.334], [6.623, 9.384, 8.157], [3.448, 2.837, 8.901], [7.683, 5.137, 8.563], [5.307, 8.521, 11.2], [4.848, 4.446, 7.285], [6.923, 8.059, 5.807], [3.56, 4.6, 5.031], [10.213, 6.351, 9.367], [1.511, 3.484, 14.765], [0.083, 6.417, 7.796], [2.766, 9.622, 9.96], [8.781, 2.547, 7.757], [8.994, 9.892, 9.548], [5.427, 7.949, 12.714], [3.647, 3.461, 12.36], [2.705, 8.108, 9.34], [0.452, 0.403, 5.629], [7.872, 7.891, 15.768], [10.4, 6.648, 6.186], [6.131, 1.59, 6.31], [0.65, 5.353, 10.226], [4.933, 7.284, 10.25], [1.228, 3.154, 5.234], [1.492, 5.364, 11.611], [7.602, 1.926, 6.869], [0.953, 1.858, 6.195], [10.414, 7.84, 9.928], [5.069, 4.354, 5.678], [8.699, 5.858, 9.595], [6.764, 8.968, 10.728], [4.8, 3.487, 11.24], [2.431, 1.623, 6.805], [10.278, 2.245, 7.249], [4.598, 5.1, 14.856], [6.239, 4.187, 11.012], [3.51, 1.493, 7.997], [5.62, 2.829, 5.358], [5.017, 1.381, 7.463], [6.399, 6.621, 13.05], [8.107, 1.874, 10.756], [8.871, 6.285, 5.699], [3.405, 6.844, 10.08], [3.378, 1.991, 12.964], [7.275, 6.494, 6.04], [7.393, 3.16, 11.445], [0.037, 9.384, 9.495], [2.263, 4.556, 7.295], [8.531, 4.134, 7.625], [6.971, 0.89, 10.069], [10.399, 9.663, 6.562], [6.222, 5.468, 5.286], [3.064, 0.186, 8.806], [6.254, 5.524, 11.882], [7.186, 9.444, 6.621], [4.957, 3.827, 15.724], [3.94, 9.974, 23.86], [9.268, 9.543, 13.935], [9.157, 2.109, 19.581], [9.177, 2.327, 21.858], [7.437, 7.534, 23.814], [7.442, 9.976, 23.863], [5.688, 3.575, 23.442], [0.44, 5.271, 18.493], [7.439, 0.916, 22.338], [4.036, 1.067, 20.27], [7.426, 1.091, 20.176], [3.938, 2.281, 23.81], [3.408, 7.88, 16.7], [3.943, 6.161, 22.337], [9.19, -0.203, 22.049], [0.257, 0.998, 20.126], [3.937, 4.724, 23.868], [10.127, 1.464, 17.696], [2.183, 2.321, 21.857], [0.443, 4.72, 23.872], [9.185, 7.575, 21.857], [5.692, -0.202, 22.045], [0.409, 8.823, 19.622], [5.848, 0.151, 17.878], [3.861, 6.259, 20.169], [8.827, 7.902, 19.715], [10.044, 1.391, 14.758], [7.47, 6.407, 20.129], [5.692, 8.826, 23.435], [5.685, 2.324, 21.854], [0.743, 9.611, 14.88], [7.438, 4.725, 23.872], [0.878, -0.077, 18.407], [6.96, 8.862, 20.004], [0.433, 2.278, 23.813], [9.187, 3.575, 23.447], [5.579, 7.274, 19.744], [5.691, 5.045, 22.053], [9.585, 6.786, 18.077], [7.44, 6.164, 22.342], [4.818, 8.994, 15.586], [6.21, 0.408, 13.186], [2.193, 8.823, 23.435], [0.443, 6.158, 22.34], [6.562, 9.075, 16.796], [0.044, 9.431, 16.763], [2.199, 7.57, 21.85], [7.432, 2.282, 23.815], [3.947, 7.531, 23.808], [9.191, 5.048, 22.06], [2.248, 7.743, 19.687], [3.939, 0.912, 22.335], [9.471, 2.746, 16.314], [8.306, 8.932, 17.995], [9.942, 3.883, 19.436], [4.282, 8.842, 19.948], [0.448, 7.529, 23.807], [7.855, 2.578, 15.063], [2.191, 5.043, 22.05], [9.19, 8.827, 23.44], [4.522, 2.762, 18.08], [10.299, 4.606, 16.465], [0.441, 9.97, 23.866], [8.082, 0.783, 13.97], [5.683, -0.075, 19.818], [2.204, 8.271, 15.092], [2.188, -0.205, 22.046], [0.438, 0.91, 22.34], [2.189, 3.574, 23.443], [2.007, 0.685, 15.366], [5.692, 7.573, 21.85], [2.028, 3.938, 18.111], [2.547, 9.13, 18.039], [1.414, -0.082, 13.067], [2.857, 2.444, 16.436], [2.036, 6.67, 17.85], [10.216, 7.398, 15.163], [9.368, 8.035, 16.84], [1.19, 5.697, 15.057], [3.45, 5.985, 15.608], [0.731, 6.283, 20.197], [2.323, 1.345, 18.193], [3.098, 2.886, 19.678], [4.003, 9.573, 11.098], [8.748, 7.905, 14.266], [8.028, 2.796, 17.756], [4.36, -0.064, 13.999], [1.05, 1.866, 13.233], [5.863, 6.029, 14.453], [4.569, 1.277, 15.563], [5.296, 7.588, 17.706], [8.972, 1.304, 12.002], [6.245, 2.148, 16.723], [7.231, 0.134, 15.672]]}, "run_times": ["melt and quench of 2 cells with the learned potential PET-MAD, 64 runs (167 atoms): 2,063 to 5,557 s each on 4 vCPUs (AMD EPYC, Intel Xeon).", "r²SCAN relaxation, 128 runs (167 atoms): 404 to 10,695 s each on 16 vCPUs (AMD EPYC, Intel Xeon).", "HSE06 single point, 3 runs (167 atoms): 471 to 1,102 s each on 16 vCPUs (AMD EPYC, Intel Xeon)."]}